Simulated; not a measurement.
{"formula": "Y5Sn3", "space_group": "P6_3/mcm", "property": "magnetic ground state among collinear orders", "method": {"name": "r²SCAN", "program": "dft", "known_error": "On metals with no moment on V to Ni or in an f shell in our tests, it told rightly whether a magnet has a net moment or is an antiferromagnet in 4 of 7, gave moments to 7 of 18 that have no magnetic order, and made weak magnets' moments several times too large. Its competing phases and elements may have used one too. Put on one zero, their energies agreed within 0.13 meV per atom in nine of ten, but about one magnetic run in fifty ended in another state."}, "notes": ["The moments are spins alone, and a site's is that within a sphere whose radius is about 0.4 of its atom's shortest bond.", "A label such as Y1 counts that element's sites, in the structure's order.", "The values with spin–orbit coupling rest on a further run, with no atom moved and the spins started along c. All the others leave it out.", "The polarisation is averaged over about 0.1 eV."], "caution": "Some of these results are doubtful; see the notes after them.", "structure": {"cell": {"a": 8.956, "c": 6.595}, "sites": [["Y", "4d", "1/3", "2/3", 0], ["Y", "6g", 0.24, 0, 0.25], ["Sn", "6g", 0.6059, 0, 0.25]], "relaxed_in": "r²SCAN", "starting_structure": "a measured one from the Crystallography Open Database"}, "values": {"magnetic_order": "ferromagnetic", "kind_of_order_is_decided_in_this_method": false, "net_moment_μB_per_formula_unit": 0.34, "magnetisation_T": 0.017, "site_moments_μB": {"Y1": 0.04}, "spin_polarisation_at_fermi_level_percent": 1, "with_spin_orbit": {"net_spin_moment_μB_per_formula_unit": 0.58}, "without_it_on_the_same_k_points": {"net_spin_moment_μB_per_formula_unit": 0.58}, "list_of_orders": [{"order": "parallel spins", "energy_meV_per_magnetic_atom": -0.5}, {"order": "no moments", "energy_meV_per_magnetic_atom": 0}]}, "ground_state": {"method": "r²SCAN", "program": "dft", "energy_above_hull_meV_per_atom": 0}, "notes_on_the_results": {"notes": ["By their coarse meshes of k-points, the list's energies can be several meV off.", "The magnetic order is undecided, since the lowest states are too close to rank with confidence. One of them has no moments, and the values are for another. DFT often gives a metal weak moments that the real one lacks, so this one's may not be real.", "This is the lowest state found from eight collinear starts. The list's distances and energies, per Y, are from rougher runs with fewer k-points, on the structure relaxed from parallel spins. With the full k-points, and relaxed only where that promised a gain, the best other state lies 0.2 meV per Y higher."]}}